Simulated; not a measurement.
{"material": "amorphous Y₀.₈Si₀.₂O₁.₆ on monolayer WSe₂", "family": "amorphous insulators on monolayer channels", "design": {"channel": "WSe2", "host": "Y", "guest": "Si", "share": 0.2, "nitrogen": 0}, "what": "one cell of amorphous Y₀.₈Si₀.₂O₁.₆", "formula": "Y32O64Si8", "method": "Quenched from the melt with the learned potential PET-MAD, which also gave the vibrations, and relaxed with its cell in r²SCAN (our DFT code). The gap with vibrations is from one snapshot, so its difference from the gap at rest is noisy. A gap is at Γ. It passes over one filled level for every 20 anions, and up to as many empty ones that are spread over fewer than ten atoms. The optical permittivity is from r²SCAN in VASP.", "check_against_measurements": {"summary": "This method failed its check, against 20 barriers for holes by photoemission on MoS₂ and WS₂ of one or more layers. A change of insulator was 1.31 eV off (root mean square), where 0.5 was allowed and predicting no change gives 1.28. The values were 1.0 eV off, and the worst, one each of TiO₂ and ZnO, 2.5 eV. Three changes of channel on silica were 0.95 eV off, against 0.57. Six conduction edges by internal photoemission were from 0.4 eV too low to 1.4 eV too high. These figures are from before hydrogen was tethered to the anions in the melt. The channel's gap, which the barrier for electrons subtracts, is unchecked, as are the density, the permittivity and the bonds.", "properties": {}}, "caveats": ["By our own rule, a cell is partly crystallised if its cations' strongest Bragg peak is over half a perfect crystal's. Glassy ones have 0.15 to 0.4 of it, and some lie between.", "The hybrid's gaps of these glasses can miss those of real films by about 2 eV either way. Silica's is 9.9 eV against a measured 8.9 (Afanas'ev and Stesmans, 2000)."], "quench_ps": 13.8, "partly_crystallised": false, "density_g_cm3": 4.591, "optical_permittivity_zz": 3.505, "gap_ev": {"r2scan": 4.351, "hse06": 5.389, "dielectric_dependent_pbe0": 6.454, "dielectric_dependent_pbe0_with_vibrations": 6.348}, "cations": {"Si": {"anions_around": 4.0, "median_bond_angstrom": 1.627}, "Y": {"anions_around": 6.5, "median_bond_angstrom": 2.323}}, "largest_force_left_ev_angstrom": 0.061, "structure_from_learned_potential": {"lattice_angstrom": [[11.445, 0.0, 0.0], [0.0, 11.445, 0.0], [0.0, 0.0, 11.445]], "sites_fractional": [["Si", 0.2579, 0.9503, 0.1256], ["Y", 0.4809, 0.3255, 0.2611], ["O", 0.3508, 0.2306, 0.3579], ["Y", 0.0175, 0.9755, 0.293], ["O", 0.9889, 0.4007, 0.8999], ["O", 0.3443, 0.4626, 0.3102], ["O", 0.8848, 0.0807, 0.933], ["Y", 0.1848, 0.3259, 0.3881], ["O", 0.5286, 0.6101, 0.3358], ["Y", 0.4156, 0.7329, 0.1954], ["Si", 0.6234, 0.9796, 0.5312], ["O", 0.1867, 0.8833, 0.2308], ["Y", 0.6303, 0.528, 0.5165], ["Y", 0.5482, 0.9063, 0.0135], ["Si", 0.1089, 0.4689, 0.8637], ["Y", 0.0805, 0.7577, 0.1001], ["O", 0.6012, 0.6586, 0.6518], ["O", 0.9042, 0.2697, 0.2087], ["O", 0.3952, 0.3776, 0.0796], ["O", 0.4951, 0.1686, 0.676], ["O", 0.3929, 0.9076, 0.1281], ["Y", 0.1554, 0.9255, 0.6206], ["Y", 0.2843, 0.2256, 0.0022], ["O", 0.7927, 0.325, 0.0001], ["Y", 0.7949, 0.4272, 0.826], ["O", 0.8439, 0.1026, 0.3537], ["O", 0.1582, 0.5005, 0.4987], ["Y", 0.4291, 0.7333, 0.6488], ["Y", 0.0665, 0.2321, 0.7124], ["O", 0.793, 0.4463, 0.6019], ["O", 0.4896, 0.6499, 0.0345], ["O", 0.3124, 0.0209, 0.6443], ["O", 0.5452, 0.9058, 0.6231], ["O", 0.5904, 0.8242, 0.2088], ["Y", 0.6529, 0.1815, 0.9851], ["O", 0.8256, 0.6157, 0.8043], ["Y", 0.7561, 0.2638, 0.5436], ["Y", 0.4653, 0.0085, 0.773], ["O", 0.6996, 0.8888, 0.4509], ["O", 0.6787, 0.0208, 0.0947], ["O", 0.8434, 0.8489, 0.6936], ["O", 0.2301, 0.4324, 0.9302], ["Y", 0.9258, 0.51, 0.4886], ["Y", 0.0711, 0.9878, 0.9056], ["O", 0.4179, 0.3633, 0.7673], ["O", 0.6142, 0.2536, 0.152], ["O", 0.2268, 0.2678, 0.5728], ["Y", 0.2696, 0.7367, 0.8889], ["O", 0.9908, 0.6705, 0.5762], ["O", 0.3155, 0.6807, 0.3504], ["O", 0.5796, 0.354, 0.5969], ["O", 0.3504, 0.5998, 0.7736], ["O", 0.1458, 0.3034, 0.1082], ["Y", 0.7511, 0.3867, 0.1867], ["O", 0.042, 0.8821, 0.4617], ["Y", 0.9783, 0.2497, 0.0253], ["Y", 0.2816, 0.456, 0.6411], ["O", 0.0276, 0.5671, 0.0982], ["O", 0.6271, 0.5315, 0.9072], ["O", 0.0654, 0.1625, 0.3443], ["Y", 0.4315, 0.4863, 0.9153], ["O", 0.2468, 0.0871, 0.1186], ["O", 0.1085, 0.6104, 0.8694], ["Y", 0.8349, 0.919, 0.0409], ["O", 0.0895, 0.4635, 0.2865], ["O", 0.0244, 0.0422, 0.7127], ["O", 0.4161, 0.5518, 0.5236], ["O", 0.4703, 0.095, 0.9456], ["O", 0.9201, 0.3104, 0.4407], ["Si", 0.3986, 0.5719, 0.3844], ["Y", 0.7202, 0.6977, 0.2746], ["Y", 0.6952, 0.7571, 0.7799], ["Y", 0.2185, 0.4744, 0.1296], ["O", 0.1285, 0.1783, 0.8894], ["O", 0.5483, 0.0552, 0.4346], ["O", 0.0044, 0.9747, 0.1059], ["O", 0.7784, 0.6456, 0.4505], ["O", 0.692, 0.5716, 0.128], ["O", 0.8677, 0.5236, 0.2794], ["O", 0.118, 0.425, 0.7286], ["O", 0.2072, 0.8886, 0.0043], ["O", 0.6356, 0.2928, 0.8161], ["Y", 0.6816, 0.9928, 0.2834], ["Si", 0.6303, 0.6258, 0.0135], ["Si", 0.9969, 0.5563, 0.2346], ["Y", 0.9803, 0.7147, 0.7751], ["O", 0.8333, 0.8643, 0.2441], ["O", 0.0264, 0.688, 0.2868], ["O", 0.2573, 0.6661, 0.0786], ["O", 0.1406, 0.841, 0.7877], ["O", 0.7132, 0.0722, 0.5936], ["O", 0.667, 0.9615, 0.8506], ["Y", 0.8266, 0.0447, 0.7486], ["Si", 0.5338, 0.2974, 0.718], ["O", 0.8719, 0.2371, 0.7015], ["O", 0.6474, 0.3808, 0.3617], ["Si", 0.9326, 0.214, 0.3355], ["Y", 0.8685, 0.8071, 0.5096], ["Y", 0.1479, 0.6914, 0.4486], ["Y", 0.3828, 0.1459, 0.5233], ["O", 0.4368, 0.8272, 0.8353], ["O", 0.6854, 0.7551, 0.9817], ["O", 0.258, 0.7702, 0.5756], ["O", 0.9615, 0.8129, 0.9462]]}, "structure_after_r2scan": {"lattice_angstrom": [[11.394, -0.054, -0.278], [-0.054, 11.146, -0.216], [-0.278, -0.216, 11.672]], "sites_fractional": [["Si", 0.2604, 0.9519, 0.1186], ["Y", 0.4792, 0.3168, 0.2695], ["O", 0.338, 0.2478, 0.3711], ["Y", 0.0283, 0.9381, 0.284], ["O", 0.9926, 0.39, 0.8951], ["O", 0.3713, 0.4817, 0.2911], ["O", 0.8844, 0.0815, 0.9385], ["Y", 0.162, 0.3216, 0.3928], ["O", 0.5426, 0.6333, 0.359], ["Y", 0.4068, 0.7435, 0.1985], ["Si", 0.6127, 0.9794, 0.5171], ["O", 0.2095, 0.8757, 0.2221], ["Y", 0.6412, 0.5337, 0.5213], ["Y", 0.5448, 0.8962, 0.0032], ["Si", 0.1108, 0.4675, 0.8697], ["Y", 0.0781, 0.7422, 0.0687], ["O", 0.6046, 0.6628, 0.6593], ["O", 0.9015, 0.2588, 0.212], ["O", 0.404, 0.3707, 0.0792], ["O", 0.4901, 0.1718, 0.6549], ["O", 0.3939, 0.9063, 0.1052], ["Y", 0.1493, 0.9182, 0.6271], ["Y", 0.2871, 0.2186, 0.0025], ["O", 0.7897, 0.3297, 0.0105], ["Y", 0.7954, 0.4109, 0.8302], ["O", 0.8108, 0.1319, 0.3749], ["O", 0.1507, 0.4956, 0.5042], ["Y", 0.4301, 0.7332, 0.6495], ["Y", 0.0618, 0.2316, 0.7182], ["O", 0.8067, 0.4465, 0.5857], ["O", 0.4905, 0.6616, 0.0308], ["O", 0.3024, 0.0236, 0.6525], ["O", 0.5254, 0.9112, 0.5998], ["O", 0.5832, 0.8334, 0.2076], ["Y", 0.6448, 0.1816, 0.9925], ["O", 0.8304, 0.5976, 0.8001], ["Y", 0.7583, 0.2612, 0.5329], ["Y", 0.4698, 0.0173, 0.7657], ["O", 0.6917, 0.889, 0.4379], ["O", 0.6766, 0.0181, 0.0868], ["O", 0.8411, 0.8445, 0.6987], ["O", 0.2318, 0.4255, 0.936], ["Y", 0.9327, 0.514, 0.4849], ["Y", 0.0596, 0.9824, 0.8999], ["O", 0.4261, 0.365, 0.7642], ["O", 0.617, 0.2397, 0.1683], ["O", 0.2132, 0.2611, 0.573], ["Y", 0.2782, 0.7412, 0.8885], ["O", 0.998, 0.6817, 0.575], ["O", 0.3237, 0.694, 0.36], ["O", 0.6018, 0.3632, 0.6148], ["O", 0.3481, 0.5976, 0.7757], ["O", 0.1479, 0.3037, 0.1171], ["Y", 0.7507, 0.3875, 0.1965], ["O", 0.0464, 0.8777, 0.4612], ["Y", 0.9783, 0.2531, 0.0323], ["Y", 0.28, 0.4533, 0.6395], ["O", 0.0216, 0.5513, 0.0955], ["O", 0.6273, 0.5261, 0.9171], ["O", 0.0498, 0.1331, 0.3407], ["Y", 0.429, 0.4836, 0.9181], ["O", 0.2582, 0.0927, 0.1293], ["O", 0.1061, 0.6132, 0.8891], ["Y", 0.834, 0.9174, 0.0433], ["O", 0.1134, 0.4978, 0.2924], ["O", 0.0119, 0.0377, 0.7117], ["O", 0.4172, 0.5473, 0.5209], ["O", 0.4617, 0.1023, 0.9394], ["O", 0.9482, 0.3123, 0.4374], ["Si", 0.412, 0.5845, 0.3874], ["Y", 0.7118, 0.7154, 0.2872], ["Y", 0.7093, 0.7468, 0.7925], ["Y", 0.2313, 0.4737, 0.1359], ["O", 0.1263, 0.1725, 0.8928], ["O", 0.5396, 0.0616, 0.4232], ["O", 0.0124, 0.9515, 0.101], ["O", 0.7856, 0.6538, 0.4532], ["O", 0.6849, 0.5757, 0.1415], ["O", 0.8826, 0.5244, 0.2835], ["O", 0.1199, 0.4334, 0.7337], ["O", 0.2016, 0.8925, 0.9972], ["O", 0.6362, 0.2696, 0.8179], ["Y", 0.6722, 0.0103, 0.2745], ["Si", 0.6306, 0.6258, 0.0224], ["Si", 0.0036, 0.5667, 0.2306], ["Y", 0.9837, 0.7012, 0.7657], ["O", 0.8298, 0.8834, 0.2443], ["O", 0.0277, 0.7116, 0.2612], ["O", 0.2623, 0.6626, 0.0736], ["O", 0.1383, 0.8326, 0.7879], ["O", 0.7073, 0.0676, 0.5913], ["O", 0.6613, 0.9608, 0.8462], ["Y", 0.8139, 0.049, 0.7529], ["Si", 0.5395, 0.2961, 0.715], ["O", 0.8663, 0.2419, 0.7061], ["O", 0.6477, 0.3826, 0.3684], ["Si", 0.9263, 0.2045, 0.3379], ["Y", 0.8676, 0.821, 0.5187], ["Y", 0.1512, 0.6862, 0.4412], ["Y", 0.3648, 0.133, 0.516], ["O", 0.4376, 0.8332, 0.8284], ["O", 0.6939, 0.7531, 0.9903], ["O", 0.2549, 0.7626, 0.5794], ["O", 0.9446, 0.8087, 0.928]]}, "run_times": ["r²SCAN and HSE06 on the channel in our DFT code, 2 runs (3 to 12 atoms): 24 to 45 s each on 16 vCPUs (AMD EPYC, Intel Xeon).", "melt, quench and vibrations of the glass with PET-MAD, 6 runs (104 atoms): 2,905 to 3,006 s each on 4 vCPUs (AMD EPYC).", "r²SCAN relaxation of the glass in our DFT code, 6 runs (104 atoms): 149 to 583 s each on 16 vCPUs (AMD EPYC, Intel Xeon).", "levels of the glass in our DFT code, once with HSE06 and twice with dielectric-dependent PBE0, 6 runs (104 atoms): 224 to 432 s each on 16 vCPUs (AMD EPYC, Intel Xeon).", "melt and quench of the film with PET-MAD, 16 runs (129 atoms): 1,687 to 2,812 s each on 4 vCPUs (AMD EPYC).", "relaxation of the sheet on the film with PET-MAD and D3, 16 runs (165 atoms): 199 to 352 s each on 4 vCPUs (Intel Xeon).", "r²SCAN+rVV10 relaxation of the stack in our DFT code, 16 runs (165 atoms): 76 to 188 s each on 16 vCPUs (AMD EPYC)."]}